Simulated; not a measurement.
{"formula": "Nb3Fe7CoAl", "space_group": "P3m1", "property": "orbital make-up of the electronic states", "method": {"name": "r²SCAN, with Löwdin's projections of the states", "program": "our DFT code", "known_error": "In our tests on 61 crystals, our DFT code and VASP agreed within 0.05 eV on a centre and 1 point on a share nine times in ten, but another choice of orbitals often changes a share by 10 to 60% of itself, and typically moves a centre by 0.1 eV, or by 0.3 for an early metal's d and 0.7 for a metal's p."}, "notes": ["Our DFT code projects the states on free atoms' orbitals, made orthogonal by Löwdin's method, and our own script averages over energy, so counts and shares are approximate.", "A shell's centre is the mean energy of the middle 80% of its filled states, over all its element's atoms, and its marks are the means around their 10% and 90% points. Its count includes its share of the bonds, so a formally empty shell has one too.", "Energies are from the Fermi level, and states are counted down to −12 eV, or −17 for Nb 4d and Al 3p. A shell may have gaps between its marks, so its centre is a mean and needn't be a level. Weight in a distant band can pull a mark far out, and the centre too.", "Densities of states are of both spins, and are converged to about 5%, except beside narrow peaks and in dips. Those at the Fermi level are averaged over about 0.1 eV, so beside a steep edge they take in its tail.", "The rest of the states lies in shells that aren't named, such as most elements' outer s, or in no orbital, as between the atoms. Most metals' empty p shells aren't projected on, so their neighbours' counts and shares take in part of that weight.", "The remaining notes are on the crystal's structure and ground state.", "r²SCAN puts the magnetic metals Cr, Fe and Co too low in energy beside many of their compounds, so one that has been made can seem unstable, most of all where that element is among its competing phases.", "r²SCAN can give a metal moments that are too large, or that the real one lacks, and can choose the wrong order."], "values": {"filled_shells": {"Nb 4d": {"electrons_per_atom": 4.4, "centre_eV": -2.48, "lower_mark_eV": -4.8, "upper_mark_eV": -0.5}, "Fe 3d": {"electrons_per_atom": 6.7, "centre_eV": -2.7, "lower_mark_eV": -4.6, "upper_mark_eV": -1.0}, "Co 3d": {"electrons_per_atom": 7.8, "centre_eV": -2.81, "lower_mark_eV": -4.6, "upper_mark_eV": -1.2}, "Al 3p": {"electrons_per_atom": 2.6, "centre_eV": -3.62, "lower_mark_eV": -6.1, "upper_mark_eV": -1.0}}, "states_at_the_fermi_level_per_eV_per_atom": 0.72, "mean_states_per_eV_per_atom_in_ranges_from_the_fermi_level": {"−1.5 to 0 eV": 0.98, "−0.3 to 0 eV": 0.72, "0 to 0.3 eV": 0.83, "0 to 1.5 eV": 0.92}, "shares_at_the_fermi_level_percent": {"Nb 4d": 44, "Fe 3d": 40, "Co 3d": 4, "Al 3p": 3, "the rest": 9}, "states_at_the_fermi_level_per_eV_per_atom_of_its_element": {"Nb 4d": 1.27, "Fe 3d": 0.5, "Co 3d": 0.32, "Al 3p": 0.26}}, "structure": {"cell": {"a": 4.851, "c": 7.863}, "sites": [["Nb", "1a", 0, 0, 0], ["Nb", "1a", 0, 0, 0.3849], ["Nb", "1b", "1/3", "2/3", 0.5056], ["Fe", "1c", "2/3", "1/3", 0.4416], ["Fe", "3d", 0.4971, 0.5029, 0.1897], ["Fe", "3d", 0.8349, 0.1651, 0.6955], ["Co", "1c", "2/3", "1/3", 0.9428], ["Al", "1b", "1/3", "2/3", 0.8817]], "relaxed_in": "r²SCAN", "starting_structure": "a calculated one, made by putting other elements into a structure from the Materials Project or the Crystallography Open Database and relaxing it with the learned potential PET-OMat"}, "ground_state": {"method": "r²SCAN", "program": "our DFT code", "energy_above_hull_meV_per_atom": 64, "magnetic_order": "ferrimagnetic"}, "notes_on_the_results": {"notes": ["Within 1.5 eV of the Fermi level the density of states, per eV and atom and averaged over about 0.1 eV, is highest (1.57) at −1.40 eV. Within 1.5 eV of the Fermi level it is lowest (0.56) at −0.45 eV."]}, "run_times": {"this_property": ["Our DFT code, r²SCAN single point with density of states (12 atoms, 405 k-points, 2,304-point k-mesh for the density of states, spin-polarised): 2.1 min on 16 vCPUs (AMD EPYC)."]}}